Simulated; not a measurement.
{"formula": "C", "space_group": "R-3m", "property": "one free layer's structure and bands, and the energy to peel it off the crystal", "method": {"name": "r²SCAN+rVV10", "program": "dft", "known_error": "In our tests its exfoliation energies lay within the wide scatter of measurements for three crystals and 35% under the one measurement for a fourth, and of gapless layers only graphene has been compared, whose work function it put 0.3 eV too low."}, "notes": ["The layer's values leave out spin–orbit coupling.", "The shortest contact between the crystal's layers is C–C.", "The layer was relaxed with about 14 Å of vacuum between its images, keeping its symmetry, and wasn't tested for distortions or unstable vibrations. Its cell is converged to about 0.3% by its stress, with any steps made between relaxations in fixed cells.", "The space group and the ground state are the bulk crystal's, as are the sizes of the errors in the later notes, though their warnings about the method hold for the layer too."], "caution": "The crystal's structure or ground state is in some doubt; see the notes after the results.", "values": {"exfoliation_energy_meV_per_Å2": 22.4, "exfoliation_energy_meV_per_atom": 59, "layer_band_gap_eV": 0.0, "layer_work_function_eV": 4.26, "layer_magnetic_order": "none", "layer_thickness_between_outermost_nuclei_Å": 0.0, "layer_strain_when_freed_percent": 0.0, "layer_spacing_in_the_crystal_Å": 3.35, "shortest_contact_between_layers_Å": 3.35}, "structure": {"free_layer": {"layer_group_in_its_standard_setting": "p6/mmm", "cell": {"a": 2.455, "b": 2.455, "gamma": 120.0}, "columns": ["element", "x", "y", "height_Å"], "atoms": [["C", 0.3333, 0.6667, 0.0], ["C", 0.6667, 0.3333, 0.0]], "relaxed_in": "r²SCAN+rVV10"}, "bulk_crystal": {"cell": {"a": 2.455, "c": 10.048}, "sites": [["C", "6c", 0, 0, 0.1667]], "relaxed_in": "r²SCAN+rVV10", "starting_structure": "a calculated one from the Alexandria database"}}, "ground_state": {"method": "r²SCAN+rVV10", "program": "dft", "energy_above_hull_meV_per_atom": 0, "magnetic_order": "none"}, "notes_on_the_results": {"notes": ["The layer's bands touch or nearly do, so in this method any gap is under 0.05 eV.", "The remaining notes are on the crystal's structure and ground state.", "The crystal's relaxation moved far from the starting structure.", "The crystal's relaxation began in space group C2/m with 2 atoms in the primitive cell, and ended within 0.03 Å of the higher symmetry of space group R-3m.", "The ground state's bands, in r²SCAN+rVV10, touch or overlap only slightly, and that functional can close a real gap."]}, "run_times": {"this_property": ["r²SCAN+rVV10 single point, 3 runs (2 atoms): from 5 s (169 k-points, cell with vacuum) to 14 s (9,680 k-points) on 4 vCPUs (AMD EPYC), summing to 25 s.", "r²SCAN+rVV10 single point (2 atoms, 9,680 k-points): 8 s on 16 vCPUs (AMD EPYC).", "r²SCAN+rVV10 relaxation in a fixed cell (2 atoms, 484 k-points, cell with vacuum, 2 steps): 6 s on 4 vCPUs (AMD EPYC).", "r²SCAN+rVV10 single point with band energies, 3 runs (2 atoms, 169 k-points, cell with vacuum): from 5 s (bands at 6 k-points) to 13 s (bands at 828 k-points) on 4 vCPUs (AMD EPYC), summing to 24 s.", "Together these used 5.8 vCPU-minutes."]}}